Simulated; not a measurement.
{"series": "On fluorides and fluorinated surfaces, TaCl₅ hands one Cl to a metal atom, and leaves with one of the surface's halogen atoms", "what_changes": "the surface", "about": "These values are gathered from the members' own records, and the series may have further members that aren't given here. A pair of members is compared in the methods that have both. The methods disagree on it if two put it in opposite orders, each by more than any stated margin, and it's otherwise too close to tell if one is within that margin. Signs are counted likewise. A percentage is null where the mean size is within the margin. Agreement between methods doesn't show that they're right.", "quantities": [{"quantity": "the barrier from the lowest earlier minimum on the surface to the saddle, in eV", "methods_and_checks": ["A model of a step in thermal atomic layer etching. Materials and reagents are varied systematically, so this pair needn't be a known or workable etch. A star marks what is bound to the surface. Each gas is the one written molecule, though some would condense or form dimers, as those of Al and Ga do strongly. Plane-wave PAW DFT on slabs in the DFT code, with no zero-point terms. A learned potential proposed the structures, r²SCAN+rVV10 converged them, and any other method is a single point on those. This sort missed our check against the temperatures at which chlorosilanes begin to exchange Cl for F on fluoride powders, which tests only an order. Over 14 cases, the path's highest point over the free reagent in r²SCAN+rVV10 put 16 of 22 like pairs (73%) in the measured order, where the mark was 75% and chance gives 50%. No other reagent or sort of surface was tested. Si(CH₃)₄, which doesn't react, lay above SiCl₄ on 5 of the 5 fluorides that have both values, where the mark was 5 of 6. No single step's measured barrier was found. RPBE has no dispersion term, so can put a state that dispersion binds, as it does a large adsorbed molecule, far too high. The methods' agreement is therefore also counted without it. A search with twice the effort and another seed led DFT to a highest saddle or a product over 0.1 eV lower in 8 of 28 repeated cases (by up to 1.19 eV), and to another sort of outcome in 3. On bare oxides alone, it found a lower one in 4 of 7. "], "members": [{"member": "LaF₃(0001)", "note": "F* + TaCl₅ → Cl* + TaFCl₄. Ta goes to a bridging F of the same La atom. The Ta–F bond is already made at the path's start, and its forming may have a barrier. In r²SCAN+rVV10 this path's own products lie 0.7 eV above the saddle. No path was converged up to one of its minima, so a higher saddle may lie there. In r²SCAN+rVV10 another proposed path, which the kept run didn't follow, has a saddle 0.4 eV lower. Its own record lists a doubt. Its saddle is very loose, or another motion's.", "r²SCAN+rVV10": 0.72, "HSE06-D3(BJ)": 0.68, "rev-vdW-DF2": 0.61, "RPBE": 0.19, "ωB97M-V": 0.73}, {"member": "LiF(100)", "note": "F* + TaCl₅ → Cl* + TaFCl₄. Ta goes to a bridging F of the same Li atom. The Ta–F bond is already made at the path's start, and its forming may have a barrier. In r²SCAN+rVV10 this path's own products lie 0.5 eV above the saddle. No path was converged up to one of its minima, so a higher saddle may lie there. In r²SCAN+rVV10 another proposed path, which the kept run didn't follow, has a saddle 0.4 eV lower. Its own record lists a doubt. Its saddle is very loose, or another motion's.", "r²SCAN+rVV10": 0.86, "HSE06-D3(BJ)": 0.86, "rev-vdW-DF2": 0.84, "RPBE": 0.67, "ωB97M-V": 0.84}, {"member": "fluorinated wurtzite ZnO(10-10), with 11.9 F per nm²", "note": "F* + TaCl₅ → Cl* + TaFCl₄. Ta goes to a bridging F of the same Zn atom. The Ta–F bond is already made at the path's start, and its forming may have a barrier. In r²SCAN+rVV10 this path's own products lie 0.7 eV above the saddle. It's on the prepared surface, which can rebuild to a lower form.", "r²SCAN+rVV10": 0.3, "HSE06-D3(BJ)": 0.23, "rev-vdW-DF2": 0.2, "RPBE": -0.04, "ωB97M-V": 0.28}, {"member": "fluorinated α-Al₂O₃(0001), with 15.3 F per nm²", "note": "F* + TaCl₅ → Cl* + TaFCl₄. Ta goes to a bridging F of the same Al atom. The path also pulls the metal atom from its site. The path's last stretch only trades one F for another, and may not be needed. In r²SCAN+rVV10 this path's own products lie 0.6 eV above the saddle. In r²SCAN+rVV10 another proposed path, which wasn't followed, has a saddle 0.3 eV lower. Its path ends far above the lowest product."}], "agreement": {"margin": 0.03, "all methods but RPBE": {"on_each_member's_sign": {"agree": 3, "disagree": 0}, "on_each_pair's_order": {"agree": 3, "disagree": 0}}, "all methods": {"on_each_member's_sign": {"agree": 2, "disagree": 1}, "on_each_pair's_order": {"agree": 3, "disagree": 0}}, "HSE06-D3(BJ) against r²SCAN+rVV10": {"on_each_member's_sign": {"agree": 3, "disagree": 0}, "on_each_pair's_order": {"agree": 3, "disagree": 0}, "mean_difference": -0.0367, "mean_absolute_difference_as_percent_of_the_mean_size": 5.9, "mean_absolute_difference_in_changes_between_members_as_percent_of_their_mean_size": 12.5}, "rev-vdW-DF2 against r²SCAN+rVV10": {"on_each_member's_sign": {"agree": 3, "disagree": 0}, "on_each_pair's_order": {"agree": 3, "disagree": 0}, "mean_difference": -0.0767, "mean_absolute_difference_as_percent_of_the_mean_size": 12.2, "mean_absolute_difference_in_changes_between_members_as_percent_of_their_mean_size": 16.1}, "ωB97M-V against r²SCAN+rVV10": {"on_each_member's_sign": {"agree": 3, "disagree": 0}, "on_each_pair's_order": {"agree": 3, "disagree": 0}, "mean_difference": -0.01, "mean_absolute_difference_as_percent_of_the_mean_size": 2.7, "mean_absolute_difference_in_changes_between_members_as_percent_of_their_mean_size": 5.4}, "RPBE against r²SCAN+rVV10": {"on_each_member's_sign": {"agree": 2, "disagree": 1}, "on_each_pair's_order": {"agree": 3, "disagree": 0}, "mean_difference": -0.353, "mean_absolute_difference_as_percent_of_the_mean_size": 56.4, "mean_absolute_difference_in_changes_between_members_as_percent_of_their_mean_size": 60.7}}}, {"quantity": "the largest rise on the whole way from the reactants to the products, any desorption included, in eV", "methods_and_checks": ["A model of a step in thermal atomic layer etching. Materials and reagents are varied systematically, so this pair needn't be a known or workable etch. A star marks what is bound to the surface. Each gas is the one written molecule, though some would condense or form dimers, as those of Al and Ga do strongly. Plane-wave PAW DFT on slabs in the DFT code, with no zero-point terms. A learned potential proposed the structures, r²SCAN+rVV10 converged them, and any other method is a single point on those. This sort missed our check against the temperatures at which chlorosilanes begin to exchange Cl for F on fluoride powders, which tests only an order. Over 14 cases, the path's highest point over the free reagent in r²SCAN+rVV10 put 16 of 22 like pairs (73%) in the measured order, where the mark was 75% and chance gives 50%. No other reagent or sort of surface was tested. Si(CH₃)₄, which doesn't react, lay above SiCl₄ on 5 of the 5 fluorides that have both values, where the mark was 5 of 6. No single step's measured barrier was found. RPBE has no dispersion term, so can put a state that dispersion binds, as it does a large adsorbed molecule, far too high. The methods' agreement is therefore also counted without it. A search with twice the effort and another seed led DFT to a highest saddle or a product over 0.1 eV lower in 8 of 28 repeated cases (by up to 1.19 eV), and to another sort of outcome in 3. On bare oxides alone, it found a lower one in 4 of 7. "], "members": [{"member": "LaF₃(0001)", "note": "F* + TaCl₅ → Cl* + TaFCl₄. Ta goes to a bridging F of the same La atom. The Ta–F bond is already made at the path's start, and its forming may have a barrier. In r²SCAN+rVV10 this path's own products lie 0.7 eV above the saddle. No path was converged up to one of its minima, so a higher saddle may lie there. In r²SCAN+rVV10 another proposed path, which the kept run didn't follow, has a saddle 0.4 eV lower. Its own record lists a doubt.", "r²SCAN+rVV10": 1.99, "HSE06-D3(BJ)": 2.1, "rev-vdW-DF2": 1.61, "RPBE": 0.27, "ωB97M-V": 2.06}, {"member": "LiF(100)", "note": "F* + TaCl₅ → Cl* + TaFCl₄. Ta goes to a bridging F of the same Li atom. The Ta–F bond is already made at the path's start, and its forming may have a barrier. In r²SCAN+rVV10 this path's own products lie 0.5 eV above the saddle. No path was converged up to one of its minima, so a higher saddle may lie there. In r²SCAN+rVV10 another proposed path, which the kept run didn't follow, has a saddle 0.4 eV lower. Its own record lists a doubt.", "r²SCAN+rVV10": 1.38, "HSE06-D3(BJ)": 1.65, "rev-vdW-DF2": 1.18, "RPBE": 0.67, "ωB97M-V": 1.34}, {"member": "fluorinated wurtzite ZnO(10-10), with 11.9 F per nm²", "note": "F* + TaCl₅ → Cl* + TaFCl₄. Ta goes to a bridging F of the same Zn atom. The Ta–F bond is already made at the path's start, and its forming may have a barrier. In r²SCAN+rVV10 this path's own products lie 0.7 eV above the saddle. It's on the prepared surface, which can rebuild to a lower form. In r²SCAN+rVV10 it is the leaving molecule's desorption (with any later settling of the surface), after the exchange, from the most strongly bound state that a separate search found, into which no path was calculated. Along the path alone it's 1.22 eV.", "r²SCAN+rVV10": 1.78, "HSE06-D3(BJ)": 1.74, "rev-vdW-DF2": 1.34, "RPBE": 0.04, "ωB97M-V": 1.78}, {"member": "fluorinated α-Al₂O₃(0001), with 15.3 F per nm²", "note": "F* + TaCl₅ → Cl* + TaFCl₄. Ta goes to a bridging F of the same Al atom. The path also pulls the metal atom from its site. The path's last stretch only trades one F for another, and may not be needed. In r²SCAN+rVV10 this path's own products lie 0.6 eV above the saddle. In r²SCAN+rVV10 another proposed path, which wasn't followed, has a saddle 0.3 eV lower. Its path ends far above the lowest product."}], "agreement": {"margin": 0.03, "all methods but RPBE": {"on_each_member's_sign": {"agree": 3, "disagree": 0}, "on_each_pair's_order": {"agree": 3, "disagree": 0}}, "all methods": {"on_each_member's_sign": {"agree": 3, "disagree": 0}, "on_each_pair's_order": {"agree": 1, "disagree": 2}}, "HSE06-D3(BJ) against r²SCAN+rVV10": {"on_each_member's_sign": {"agree": 3, "disagree": 0}, "on_each_pair's_order": {"agree": 3, "disagree": 0}, "mean_difference": 0.113, "mean_absolute_difference_as_percent_of_the_mean_size": 8.2, "mean_absolute_difference_in_changes_between_members_as_percent_of_their_mean_size": 50.8}, "rev-vdW-DF2 against r²SCAN+rVV10": {"on_each_member's_sign": {"agree": 3, "disagree": 0}, "on_each_pair's_order": {"agree": 3, "disagree": 0}, "mean_difference": -0.34, "mean_absolute_difference_as_percent_of_the_mean_size": 19.8, "mean_absolute_difference_in_changes_between_members_as_percent_of_their_mean_size": 39.3}, "ωB97M-V against r²SCAN+rVV10": {"on_each_member's_sign": {"agree": 3, "disagree": 0}, "on_each_pair's_order": {"agree": 3, "disagree": 0}, "mean_difference": 0.01, "mean_absolute_difference_as_percent_of_the_mean_size": 2.1, "mean_absolute_difference_in_changes_between_members_as_percent_of_their_mean_size": 18.0}, "RPBE against r²SCAN+rVV10": {"on_each_member's_sign": {"agree": 3, "disagree": 0}, "on_each_pair's_order": {"agree": 1, "disagree": 2}, "mean_difference": -1.39, "mean_absolute_difference_as_percent_of_the_mean_size": 81.0, "mean_absolute_difference_in_changes_between_members_as_percent_of_their_mean_size": 168.9}}}, {"quantity": "the saddle's energy from the gas, in eV", "methods_and_checks": ["A model of a step in thermal atomic layer etching. Materials and reagents are varied systematically, so this pair needn't be a known or workable etch. A star marks what is bound to the surface. Each gas is the one written molecule, though some would condense or form dimers, as those of Al and Ga do strongly. Plane-wave PAW DFT on slabs in the DFT code, with no zero-point terms. A learned potential proposed the structures, r²SCAN+rVV10 converged them, and any other method is a single point on those. This sort missed our check against the temperatures at which chlorosilanes begin to exchange Cl for F on fluoride powders, which tests only an order. Over 14 cases, the path's highest point over the free reagent in r²SCAN+rVV10 put 16 of 22 like pairs (73%) in the measured order, where the mark was 75% and chance gives 50%. No other reagent or sort of surface was tested. Si(CH₃)₄, which doesn't react, lay above SiCl₄ on 5 of the 5 fluorides that have both values, where the mark was 5 of 6. No single step's measured barrier was found. RPBE has no dispersion term, so can put a state that dispersion binds, as it does a large adsorbed molecule, far too high. The methods' agreement is therefore also counted without it. A search with twice the effort and another seed led DFT to a highest saddle or a product over 0.1 eV lower in 8 of 28 repeated cases (by up to 1.19 eV), and to another sort of outcome in 3. On bare oxides alone, it found a lower one in 4 of 7. "], "members": [{"member": "LaF₃(0001)", "note": "F* + TaCl₅ → Cl* + TaFCl₄. Ta goes to a bridging F of the same La atom. The Ta–F bond is already made at the path's start, and its forming may have a barrier. In r²SCAN+rVV10 this path's own products lie 0.7 eV above the saddle. No path was converged up to one of its minima, so a higher saddle may lie there. In r²SCAN+rVV10 another proposed path, which the kept run didn't follow, has a saddle 0.4 eV lower. Its own record lists a doubt. Its saddle is very loose, or another motion's.", "r²SCAN+rVV10": -1.18, "HSE06-D3(BJ)": -1.36, "rev-vdW-DF2": -0.93, "RPBE": 0.07, "ωB97M-V": -1.29}, {"member": "LiF(100)", "note": "F* + TaCl₅ → Cl* + TaFCl₄. Ta goes to a bridging F of the same Li atom. The Ta–F bond is already made at the path's start, and its forming may have a barrier. In r²SCAN+rVV10 this path's own products lie 0.5 eV above the saddle. No path was converged up to one of its minima, so a higher saddle may lie there. In r²SCAN+rVV10 another proposed path, which the kept run didn't follow, has a saddle 0.4 eV lower. Its own record lists a doubt. Its saddle is very loose, or another motion's.", "r²SCAN+rVV10": -0.54, "HSE06-D3(BJ)": -0.89, "rev-vdW-DF2": -0.25, "RPBE": 0.58, "ωB97M-V": -0.57}, {"member": "fluorinated wurtzite ZnO(10-10), with 11.9 F per nm²", "note": "F* + TaCl₅ → Cl* + TaFCl₄. Ta goes to a bridging F of the same Zn atom. The Ta–F bond is already made at the path's start, and its forming may have a barrier. In r²SCAN+rVV10 this path's own products lie 0.7 eV above the saddle. It's on the prepared surface, which can rebuild to a lower form.", "r²SCAN+rVV10": -1.5, "HSE06-D3(BJ)": -1.52, "rev-vdW-DF2": -1.17, "RPBE": 0.0, "ωB97M-V": -1.51}, {"member": "fluorinated α-Al₂O₃(0001), with 15.3 F per nm²", "note": "F* + TaCl₅ → Cl* + TaFCl₄. Ta goes to a bridging F of the same Al atom. The path also pulls the metal atom from its site. The path's last stretch only trades one F for another, and may not be needed. In r²SCAN+rVV10 this path's own products lie 0.6 eV above the saddle. In r²SCAN+rVV10 another proposed path, which wasn't followed, has a saddle 0.3 eV lower. Its path ends far above the lowest product."}], "agreement": {"margin": 0.03, "all methods but RPBE": {"on_each_member's_sign": {"agree": 3, "disagree": 0}, "on_each_pair's_order": {"agree": 3, "disagree": 0}}, "all methods": {"on_each_member's_sign": {"agree": 0, "disagree": 2, "too_close_to_tell": 1}, "on_each_pair's_order": {"agree": 3, "disagree": 0}}, "HSE06-D3(BJ) against r²SCAN+rVV10": {"on_each_member's_sign": {"agree": 3, "disagree": 0}, "on_each_pair's_order": {"agree": 3, "disagree": 0}, "mean_difference": -0.183, "mean_absolute_difference_as_percent_of_the_mean_size": 17.1, "mean_absolute_difference_in_changes_between_members_as_percent_of_their_mean_size": 34.4}, "rev-vdW-DF2 against r²SCAN+rVV10": {"on_each_member's_sign": {"agree": 3, "disagree": 0}, "on_each_pair's_order": {"agree": 3, "disagree": 0}, "mean_difference": 0.29, "mean_absolute_difference_as_percent_of_the_mean_size": 27.0, "mean_absolute_difference_in_changes_between_members_as_percent_of_their_mean_size": 8.3}, "ωB97M-V against r²SCAN+rVV10": {"on_each_member's_sign": {"agree": 3, "disagree": 0}, "on_each_pair's_order": {"agree": 3, "disagree": 0}, "mean_difference": -0.05, "mean_absolute_difference_as_percent_of_the_mean_size": 4.7, "mean_absolute_difference_in_changes_between_members_as_percent_of_their_mean_size": 10.4}, "RPBE against r²SCAN+rVV10": {"on_each_member's_sign": {"agree": 0, "disagree": 2, "too_close_to_tell": 1}, "on_each_pair's_order": {"agree": 3, "disagree": 0}, "mean_difference": 1.29, "mean_absolute_difference_as_percent_of_the_mean_size": 120.2, "mean_absolute_difference_in_changes_between_members_as_percent_of_their_mean_size": 39.6}}}, {"quantity": "the adsorption energy, in eV", "methods_and_checks": ["A model of a step in thermal atomic layer etching. Materials and reagents are varied systematically, so this pair needn't be a known or workable etch. A star marks what is bound to the surface. Each gas is the one written molecule, though some would condense or form dimers, as those of Al and Ga do strongly. Plane-wave PAW DFT on slabs in the DFT code, with no zero-point terms. A learned potential proposed the structures, r²SCAN+rVV10 converged them, and any other method is a single point on those. This sort missed our check against the temperatures at which chlorosilanes begin to exchange Cl for F on fluoride powders, which tests only an order. Over 14 cases, the path's highest point over the free reagent in r²SCAN+rVV10 put 16 of 22 like pairs (73%) in the measured order, where the mark was 75% and chance gives 50%. No other reagent or sort of surface was tested. Si(CH₃)₄, which doesn't react, lay above SiCl₄ on 5 of the 5 fluorides that have both values, where the mark was 5 of 6. No single step's measured barrier was found. RPBE has no dispersion term, so can put a state that dispersion binds, as it does a large adsorbed molecule, far too high. The methods' agreement is therefore also counted without it. A search with twice the effort and another seed led DFT to a highest saddle or a product over 0.1 eV lower in 8 of 28 repeated cases (by up to 1.19 eV), and to another sort of outcome in 3. On bare oxides alone, it found a lower one in 4 of 7. "], "members": [{"member": "LaF₃(0001)", "note": "F* + TaCl₅ → Cl* + TaFCl₄. The gas is bound as an adduct, by its Ta to the surface's F. Its own record lists a doubt.", "r²SCAN+rVV10": -1.9, "HSE06-D3(BJ)": -2.04, "rev-vdW-DF2": -1.53, "RPBE": -0.18, "ωB97M-V": -2.02}, {"member": "LiF(100)", "note": "F* + TaCl₅ → Cl* + TaFCl₄. The gas is bound as an adduct, by its Ta to the surface's F. Its own record lists a doubt.", "r²SCAN+rVV10": -1.4, "HSE06-D3(BJ)": -1.75, "rev-vdW-DF2": -1.09, "RPBE": -0.09, "ωB97M-V": -1.41}, {"member": "fluorinated wurtzite ZnO(10-10), with 11.9 F per nm²", "note": "F* + TaCl₅ → Cl* + TaFCl₄. The gas is bound as an adduct, by its Ta to the surface's F. It's on the prepared surface, which can rebuild to a lower form.", "r²SCAN+rVV10": -1.8, "HSE06-D3(BJ)": -1.75, "rev-vdW-DF2": -1.37, "RPBE": 0.04, "ωB97M-V": -1.8}, {"member": "fluorinated α-Al₂O₃(0001), with 15.3 F per nm²", "note": "F* + TaCl₅ → Cl* + TaFCl₄. Its own record lists a doubt.", "r²SCAN+rVV10": -0.36, "HSE06-D3(BJ)": -0.55, "rev-vdW-DF2": -0.28, "RPBE": 0.37, "ωB97M-V": -0.41}], "agreement": {"margin": 0.03, "all methods but RPBE": {"on_each_member's_sign": {"agree": 4, "disagree": 0}, "on_each_pair's_order": {"agree": 5, "disagree": 0, "too_close_to_tell": 1}}, "all methods": {"on_each_member's_sign": {"agree": 2, "disagree": 2}, "on_each_pair's_order": {"agree": 5, "disagree": 1}}, "HSE06-D3(BJ) against r²SCAN+rVV10": {"on_each_member's_sign": {"agree": 4, "disagree": 0}, "on_each_pair's_order": {"agree": 5, "disagree": 0, "too_close_to_tell": 1}, "mean_difference": -0.158, "mean_absolute_difference_as_percent_of_the_mean_size": 13.4, "mean_absolute_difference_in_changes_between_members_as_percent_of_their_mean_size": 24.9}, "rev-vdW-DF2 against r²SCAN+rVV10": {"on_each_member's_sign": {"agree": 4, "disagree": 0}, "on_each_pair's_order": {"agree": 6, "disagree": 0}, "mean_difference": 0.297, "mean_absolute_difference_as_percent_of_the_mean_size": 21.8, "mean_absolute_difference_in_changes_between_members_as_percent_of_their_mean_size": 22.1}, "ωB97M-V against r²SCAN+rVV10": {"on_each_member's_sign": {"agree": 4, "disagree": 0}, "on_each_pair's_order": {"agree": 6, "disagree": 0}, "mean_difference": -0.045, "mean_absolute_difference_as_percent_of_the_mean_size": 3.3, "mean_absolute_difference_in_changes_between_members_as_percent_of_their_mean_size": 8.0}, "RPBE against r²SCAN+rVV10": {"on_each_member's_sign": {"agree": 2, "disagree": 2}, "on_each_pair's_order": {"agree": 5, "disagree": 1}, "mean_difference": 1.4, "mean_absolute_difference_as_percent_of_the_mean_size": 102.6, "mean_absolute_difference_in_changes_between_members_as_percent_of_their_mean_size": 74.5}}}, {"quantity": "the reaction energy, in eV", "methods_and_checks": ["A model of a step in thermal atomic layer etching. Materials and reagents are varied systematically, so this pair needn't be a known or workable etch. A star marks what is bound to the surface. Each gas is the one written molecule, though some would condense or form dimers, as those of Al and Ga do strongly. Plane-wave PAW DFT on slabs in the DFT code, with no zero-point terms. A learned potential proposed the structures, r²SCAN+rVV10 converged them, and any other method is a single point on those. This sort missed our check against the temperatures at which chlorosilanes begin to exchange Cl for F on fluoride powders, which tests only an order. Over 14 cases, the path's highest point over the free reagent in r²SCAN+rVV10 put 16 of 22 like pairs (73%) in the measured order, where the mark was 75% and chance gives 50%. No other reagent or sort of surface was tested. Si(CH₃)₄, which doesn't react, lay above SiCl₄ on 5 of the 5 fluorides that have both values, where the mark was 5 of 6. No single step's measured barrier was found. RPBE has no dispersion term, so can put a state that dispersion binds, as it does a large adsorbed molecule, far too high. The methods' agreement is therefore also counted without it. A search with twice the effort and another seed led DFT to a highest saddle or a product over 0.1 eV lower in 8 of 28 repeated cases (by up to 1.19 eV), and to another sort of outcome in 3. On bare oxides alone, it found a lower one in 4 of 7. "], "members": [{"member": "LaF₃(0001)", "note": "F* + TaCl₅ → Cl* + TaFCl₄. Its own record lists a doubt.", "r²SCAN+rVV10": -0.46, "HSE06-D3(BJ)": -0.49, "rev-vdW-DF2": -0.38, "RPBE": -0.25, "ωB97M-V": -0.54}, {"member": "LiF(100)", "note": "F* + TaCl₅ → Cl* + TaFCl₄. Its own record lists a doubt.", "r²SCAN+rVV10": -0.02, "HSE06-D3(BJ)": -0.1, "rev-vdW-DF2": 0.09, "RPBE": 0.14, "ωB97M-V": -0.07}, {"member": "fluorinated wurtzite ZnO(10-10), with 11.9 F per nm²", "note": "F* + TaCl₅ → Cl* + TaFCl₄. It's on the prepared surface, which can rebuild to a lower form.", "r²SCAN+rVV10": -0.85, "HSE06-D3(BJ)": -0.84, "rev-vdW-DF2": -0.8, "RPBE": -0.72, "ωB97M-V": -0.85}, {"member": "fluorinated α-Al₂O₃(0001), with 15.3 F per nm²", "note": "F* + TaCl₅ → Cl* + TaFCl₄. The surface after is in the lowest form that was found with the ligand on that atom, and not the path's own. Its own record lists a doubt.", "r²SCAN+rVV10": 0.84, "rev-vdW-DF2": 0.83, "RPBE": 0.98, "HSE06-D3(BJ)": 0.76, "ωB97M-V": 0.75}], "agreement": {"margin": 0.03, "all methods but RPBE": {"on_each_member's_sign": {"agree": 3, "disagree": 1}, "on_each_pair's_order": {"agree": 6, "disagree": 0}}, "all methods": {"on_each_member's_sign": {"agree": 3, "disagree": 1}, "on_each_pair's_order": {"agree": 6, "disagree": 0}}, "HSE06-D3(BJ) against r²SCAN+rVV10": {"on_each_member's_sign": {"agree": 3, "disagree": 0, "too_close_to_tell": 1}, "on_each_pair's_order": {"agree": 6, "disagree": 0}, "mean_difference": -0.045, "mean_absolute_difference_as_percent_of_the_mean_size": 9.2, "mean_absolute_difference_in_changes_between_members_as_percent_of_their_mean_size": 5.8}, "rev-vdW-DF2 against r²SCAN+rVV10": {"on_each_member's_sign": {"agree": 3, "disagree": 0, "too_close_to_tell": 1}, "on_each_pair's_order": {"agree": 6, "disagree": 0}, "mean_difference": 0.0575, "mean_absolute_difference_as_percent_of_the_mean_size": 11.5, "mean_absolute_difference_in_changes_between_members_as_percent_of_their_mean_size": 7.1}, "ωB97M-V against r²SCAN+rVV10": {"on_each_member's_sign": {"agree": 3, "disagree": 0, "too_close_to_tell": 1}, "on_each_pair's_order": {"agree": 6, "disagree": 0}, "mean_difference": -0.055, "mean_absolute_difference_as_percent_of_the_mean_size": 10.1, "mean_absolute_difference_in_changes_between_members_as_percent_of_their_mean_size": 5.4}, "RPBE against r²SCAN+rVV10": {"on_each_member's_sign": {"agree": 3, "disagree": 0, "too_close_to_tell": 1}, "on_each_pair's_order": {"agree": 6, "disagree": 0}, "mean_difference": 0.16, "mean_absolute_difference_as_percent_of_the_mean_size": 29.5, "mean_absolute_difference_in_changes_between_members_as_percent_of_their_mean_size": 4.7}}}]}